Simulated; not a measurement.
{"formula": "AgAuTa2S4", "space_group": "P-3m1", "property": "optical response and colour of a metal", "method": {"name": "r²SCAN", "program": "dft", "known_error": "In our tests on 21 metals, its reflectance near 633 nm missed the measured one by 4 percentage points in the median, but by 19 to 28 in copper, TiN and AuAl₂, and in an earlier test by 38 in VN."}, "notes": ["The spectrum is that of independent particles, without local fields or spin–orbit coupling. The free electrons' damping isn't calculated, but taken as 0.1 eV. The transitions between bands are smeared by 0.1 eV, and their lifetimes, which would smooth peaks and dips, are left out.", "A reflectance is a flat surface's at normal incidence, and the colour is that of its mirror reflection in daylight. They and ε are means over polarisations. The film is free-standing and has that mean ε, and the sunlight is AM1.5G. The sphere is far smaller than the wavelength, and a value for a range is a mean over photon energy. The dip is the lowest clear local minimum from 390 to 750 nm, and its place is only rough.", "The remaining notes are on the crystal's structure and ground state.", "r²SCAN puts Cu's and Ag's filled d levels too high, so such a compound's gap is typically 0.6 to 1.1 eV too narrow, and can close."], "caution": "Some of these results are doubtful; see the notes after them.", "values": {"unscreened_plasma_energy_of_free_electrons_eV": null, "polarisation_of_plasmon_and_onset": "none, as they are those of the mean ε", "lowest_plasmon_eV": null, "interband_onset_eV": 0.7, "reflectance_percent": {"450 nm": 25, "550 nm": 42, "633 nm": 41, "650 nm": 40}, "permittivity_at_633_nm": {"ε1": 13, "ε2": 12}, "dip_in_reflectance": {"wavelength_nm": 440, "reflectance_percent": 24}, "interband_ε2": {"0.5 eV": 0.0, "0.75 eV": 2.2, "1 eV": 9.6, "1.25 eV": 11, "1.5 eV": 11, "2 eV": 13, "3 eV": 5.6, "5 eV": 8.7}, "colour_CIELAB": {"L*": 70, "a*": -6, "b*": 17, "C*": 18}, "sunlight_absorbed_by_an_opaque_piece_percent": 61, "daylight_through_a_10_nm_film_percent": 32, "width_of_hyperbolic_range_eV": 0.0, "absorption_of_a_small_sphere_in_water_um2_per_um3": {"400 to 700 nm": 11, "700 to 1350 nm": 3.7}, "mean_interband_ε2_from_800_to_2500_nm": 7.1}, "structure": {"cell": {"a": 3.327, "c": 15.639}, "sites": [["Ag", "1a", 0, 0, 0], ["Au", "1b", 0, 0, 0.5], ["Ta", "2d", "1/3", "2/3", 0.2526], ["S", "2c", 0, 0, 0.1537], ["S", "2c", 0, 0, 0.3511]], "relaxed_in": "r²SCAN", "starting_structure": "a calculated one from the Open Quantum Materials Database"}, "ground_state": {"method": "r²SCAN", "program": "dft", "energy_above_hull_meV_per_atom": 27, "magnetic_order": "none"}, "notes_on_the_results": {"notes": ["In this method it is a semimetal, whose few free carriers depend on how the Fermi level is smeared. Their plasma energy comes out about 1.4 eV (1.5 across c and 1.3 along c), which is too rough to count as a value, and the plasmon gets none either.", "Up to 8 eV, the mean ε₂ of the transitions between bands has local peaks of 14 at 2.2 eV, 12 at 3.6 eV, 11 at 5.4 eV and 9.3 at 6.6 eV. It first reaches 1 at 0.70 eV.", "At 633 nm, depending on the polarisation, it reflects 39% across c and 44% along c, a contrast of 4 points by the unrounded values.", "Between 0.5 and 5 eV, a small sphere of it in water absorbs with its most prominent peak at 2.64 eV, where its cross-section for each volume is 22 μm² per μm³ and ε is −1.0 + 6.1i for the polarisation that absorbs most. By 5 eV that cross-section has risen further, to 31. The sphere's plasmon needs ε₁ near −3.5 and a small ε₂.", "From 6.67 eV to 7.26 eV, ε₁ is negative for one polarisation and positive for another, and that is the widest of several such stretches. But to count as hyperbolic it has to be larger in size than ε₂ in both, and no such range is 0.05 eV wide. Within that stretch it comes nearest at 6.78 eV, where ε is 0.67 + 5.8i across c and −1.6 + 14i along c."]}, "run_times": {"this_property": ["r²SCAN single point with independent-particle optics (8 atoms, 441 k-points, 99 bands, k·p interpolation between the k-points): 64 s on 4 vCPUs (Intel Xeon)."]}}